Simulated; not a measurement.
{"formula": "ScTi2Ni2", "space_group": "P4/mbm", "property": "a calculation that gave no result", "of": {"calculation": "magnetocrystalline anisotropy", "settings": {"functional": "r2SCAN", "self-consistent": false}}, "method": {"name": "magnetocrystalline anisotropy, for the crystal as relaxed in r²SCAN", "program": "dft"}, "caution": "The crystal's structure or ground state is in some doubt; see the notes after the results.", "structure": {"cell": {"a": 7.13, "c": 2.996}, "sites": [["Sc", "2a", 0, 0, 0], ["Ti", "4h", 0.1615, 0.6615, 0.5], ["Ni", "4g", 0.3733, 0.8733, 0]], "relaxed_in": "r²SCAN", "starting_structure": "a calculated one from the Alexandria database"}, "ground_state": {"method": "r²SCAN", "program": "dft", "energy_above_hull_meV_per_atom": 105, "magnetic_order": "ferromagnetic", "kind_of_order_is_decided_in_this_method": false}, "notes_on_the_results": {"notes": ["The anisotropy is not settled, since the spins' response to spin–orbit coupling could not be solved.", "The remaining notes are on the crystal's structure and ground state.", "The magnetic order is undecided, since the lowest states are too close to rank with confidence. DFT often gives a metal weak moments that the real one lacks, so this one's may not be real."]}, "run_times": {"this_calculation": ["r²SCAN single point with force-theorem magnetic anisotropy, stopped by an error (10 atoms, 256 k-points, spin-polarised): 68 s on 16 vCPUs (Intel Xeon)."]}}